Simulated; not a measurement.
{"formula": "Rb3WF6", "space_group": "P4/mnc", "property": "Bader charges", "method": {"name": "r²SCAN+U (U = 3 eV on W), with Bader's analysis of the density", "program": "our DFT code", "known_error": "In our tests on over 100 crystals, our DFT code's and VASP's mean charges of an element differed by 0.01 e in the median, and by about 0.3 e at most, in perchlorates, where our DFT code's match a calculation with all the electrons."}, "notes": ["A Bader charge is not an oxidation state: in a salt it's usually smaller, and in an alloy it also counts how the atoms share the space.", "Our own script averages the atoms' charges, and gives any maximum of the density on a bond between two like atoms of a non-metal or metalloid to those atoms.", "The values leave out spin–orbit coupling.", "The remaining notes are on the crystal's structure and ground state.", "The gap in r²SCAN+U may be too narrow, but a U on Mo or W can also open a gap in a crystal that is really a metal.", "The magnetic orders were compared without spin–orbit coupling, which is strong on W, and can change which is lowest.", "r²SCAN+U can choose the wrong magnetic order, or give one to a crystal that really has none."], "caution": "The crystal's structure or ground state is in some doubt; see the notes after the results.", "structure": {"cell": {"a": 6.433, "c": 9.494}, "sites": [["Rb", "2a", 0, 0, 0], ["Rb", "4d", 0, 0.5, 0.25], ["W", "2b", 0, 0, 0.5], ["F", "4e", 0, 0, 0.2805], ["F", "8h", 0.2076, 0.3629, 0]], "relaxed_in": "r²SCAN+U (U = 3 eV on W)", "starting_structure": "a calculated one from the Alexandria database"}, "values": {"mean_charges_e": {"Rb": 0.91, "W": 2.19, "F": -0.82}, "mean_basin_volumes_Å3": {"Rb": 26.8, "W": 13.9, "F": 17.0}}, "ground_state": {"method": "r²SCAN+U", "program": "our DFT code", "energy_above_hull_meV_per_atom": 13, "magnetic_order": "ferromagnetic", "kind_of_order_is_decided_in_this_method": false}, "notes_on_the_results": {"notes": ["The remaining notes are on the crystal's structure and ground state.", "The lowest calculated mixture of competing phases rests on the fitted energy of W, with which that metal's compounds are usually off by 0.1 eV for each of its atoms, and seldom by over 0.3. Alloys and other metal-rich compounds of W are left out in r²SCAN+U, and one of them might lower the mixture.", "The magnetic order is undecided, since the lowest states are too close to rank with confidence.", "The gap depends on the order: in r²SCAN+U and on the same k-points, another state, with opposed spins and no net moment, has a gap that is 0.12 eV wider."]}, "run_times": {"this_property": ["Our DFT code, r²SCAN+U single point with Bader charges (20 atoms, 96 k-points, spin-polarised): 24 s on 16 vCPUs (Intel Xeon)."]}}